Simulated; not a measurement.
{"formula": "BaCuAmS3", "space_group": "Cmcm", "property": "electric field gradients and quadrupole couplings", "method": {"name": "r²SCAN", "program": "dft", "known_error": "In our tests on 74 crystals, none a known magnet or with a U, 83 quadrupole couplings lay typically 10% from the measured ones, but small ones can be far off, and in four salts with nearly degenerate d orbitals Fe's Mössbauer splittings were mostly 1.6 to 3 times too large."}, "notes": ["The gradients are for atoms at rest. Vzz is the tensor's principal value of largest size. A coupling is the size of eQVzz/h, for the isotope's tabulated quadrupole moment Q (Stone, IAEA, INDC(NDS)-0833, 2021). A site's number counts its element's sites in the structure's order.", "Spin–orbit coupling is left out, which can move the gradients at and beside Am. In our tests it moved some heavy elements' by next to nothing, and Bi's in Bi₂Se₃ by over half.", "The gradients are those of the magnetic state, whose order, uneven filling of the orbitals or slight distortion can give a site a gradient or an asymmetry that the structure's symmetry forbids. Where it makes a site's atoms differ, the largest is given. An NQR line leaves out the hyperfine field of that order, which would split it.", "The remaining notes are on the crystal's structure and ground state.", "Nearly all the compounds of Am from which the hull is built are copies of like elements' compounds, so a missing competing phase is likelier than usual.", "A partly filled 5f shell has several states in r²SCAN, and a calculation can end in one that is up to 0.1 eV per atom above the lowest, with another gap and another ranking of the magnetic orders. In our tests against measurement, r²SCAN bound trivalent americium too weakly, by about 0.8 eV for each Am atom, and tetravalent by 0.4. So it can make americium divalent where it really isn't.", "The ground state's moments on americium are the spins alone, without the orbital moments that spin–orbit coupling brings. In trivalent americium, the usual kind, the orbital moment cancels the spin, so americium may really have no moment.", "r²SCAN puts the filled 5f levels of americium too high and the empty ones too low, which can close a gap, and then makes its magnetic order unreliable.", "r²SCAN can give a metal moments that are too large, or that the real one lacks, and can choose the wrong order."], "caution": "Some of these results are doubtful; see the notes after them.", "structure": {"cell": {"a": 4.073, "b": 13.445, "c": 10.488}, "sites": [["Ba", "4c", 0, 0.2565, 0.25], ["Cu", "4c", 0, 0.5339, 0.25], ["Am", "4a", 0, 0, 0], ["S", "4c", 0, 0.9385, 0.25], ["S", "8f", 0, 0.3661, 0.5698]], "relaxed_in": "r²SCAN", "starting_structure": "a guess, made by putting other elements into another crystal's structure, with its cell estimated from like compounds, by learned potentials and a fit to DFT's volumes"}, "values": {"sites": {"Ba": {"Vzz_1e21_V_per_m2": 1.79, "asymmetry": 0.74, "isotope": "137Ba", "quadrupole_coupling_size_MHz": 10.2, "highest_NQR_line_MHz": 5.54}, "Cu": {"Vzz_1e21_V_per_m2": -1.85, "asymmetry": 0.33, "Vzz_axis": "along c", "isotope": "63Cu", "quadrupole_coupling_size_MHz": 9.82, "highest_NQR_line_MHz": 5.0}, "Am": {"Vzz_1e21_V_per_m2": null}, "S1": {"Vzz_1e21_V_per_m2": 4.27, "asymmetry": 0.75, "isotope": "33S", "quadrupole_coupling_size_MHz": 7.17, "highest_NQR_line_MHz": 3.9}, "S2": {"Vzz_1e21_V_per_m2": 4.97, "asymmetry": 0.16, "isotope": "33S", "quadrupole_coupling_size_MHz": 8.34, "highest_NQR_line_MHz": 4.19}}}, "ground_state": {"method": "r²SCAN", "program": "dft", "energy_above_hull_meV_per_atom": 0, "magnetic_order": "ferromagnetic", "kind_of_order_is_decided_in_this_method": false}, "notes_on_the_results": {"notes": ["In 10²¹ V/m², Vzz comes out as +11.0 (asymmetry 0.61) at Am. That isn't given as a value, since the f shell may be partly filled, and this calculation can't be relied on for which of its orbitals are filled.", "By Löwdin's projections, Cu's d orbitals hold 9.74 electrons, and dxy + dx²−y² − (dxz + dyz)/2 − dz² is +0.02, with z along the axis of Vzz. These counts move charge from anions to cations, so they compare only between sites with like neighbours, and to about 0.03 electron. A positive imbalance makes Vzz more positive, but uneven p orbitals, which aren't counted, often outweigh it.", "At Ba, S1 and S2, a coarser mesh of k-points may change the gradient by up to a quarter, or by 0.04 × 10²¹ V/m² where it is small.", "The remaining notes are on the crystal's structure and ground state.", "The magnetic order is undecided, since the lowest states are too close to rank with confidence.", "Spin–orbit coupling takes the ground state's density of states at the Fermi level from 0.44 to 0.58 per eV per atom."]}, "run_times": {"this_property": ["r²SCAN single point with electric field gradients, 2 runs (12 atoms, spin-polarised): 53 s (288 k-points) and 2.1 min (648 k-points) on 16 vCPUs (Intel Xeon).", "r²SCAN single point (12 atoms, 288 k-points, spin-polarised): 29 s on 16 vCPUs (AMD EPYC).", "Together these used 55 vCPU-minutes."]}}